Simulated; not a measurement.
{"formula": "MgSiO3", "space_group": "Pnma", "property": "electronic permittivity and Born charges", "method": {"name": "HSE06 perturbation theory, with the ions held, on the structure from r²SCAN", "program": "dft", "known_error": "In our tests of HSE06 on 19 crystals without moments, the electronic permittivity was typically 2% from the measured one, and at worst 35% too low."}, "notes": ["The indices and the reflectance, at normal incidence, hold well below the gap and above the vibrations, and the polarisability is by Clausius and Mossotti's relation. A single permittivity is a mean over directions, and the single index and the reflectance follow from the mean electronic permittivity. The principal indices are listed lowest first, and the birefringence is their spread.", "Tensors have x along a and y in the plane of a and b, and a Born tensor is that of the atom at its site's listed position, with a row for each direction of the field. An element's sites are numbered in the structure's order.", "The structure's stability wasn't tested in HSE06.", "The remaining notes are on the crystal's structure and ground state.", "The measured crystal that matches it was made under high pressure, and may be only metastable at normal pressure.", "A real form can lie above another if it is made at high pressure or temperature. DFT can also misrank two forms, as r²SCAN puts rutile above anatase, and hcp Co above bcc.", "The gap in r²SCAN is typically 20 to 30% too narrow, by our tests."], "structure": {"cell": {"a": 4.933, "b": 6.899, "c": 4.774}, "sites": [["Mg", "4c", 0.0576, 0.25, 0.4849], ["Si", "4a", 0, 0, 0], ["O", "4c", 0.466, 0.25, 0.6034], ["O", "8d", 0.2015, 0.5534, 0.6965]], "relaxed_in": "r²SCAN", "starting_structure": "a measured one from the Crystallography Open Database"}, "values": {"electronic_permittivity": 3.16, "refractive_index": 1.78, "principal_refractive_indices": [1.777, 1.778, 1.782], "birefringence": 0.005, "reflectance_below_the_gap": 0.079, "electronic_polarisability_Å3_per_formula_unit": 4.07, "electronic_permittivity_tensor": [[3.16, 0, 0], [0, 3.18, 0], [0, 0, 3.16]], "born_charges_e": [{"site": "Mg", "mean": 2.17, "tensor": [[2.14, 0, 0.06], [0, 2.22, 0], [0.02, 0, 2.15]]}, {"site": "Si", "mean": 3.97, "tensor": [[3.99, 0.02, -0.16], [-0.09, 3.97, -0.21], [0.16, 0.25, 3.96]]}, {"site": "O1", "mean": -2.03, "tensor": [[-1.6, 0, -0.06], [0, -2.76, 0], [0, 0, -1.74]]}, {"site": "O2", "mean": -2.05, "tensor": [[-2.27, 0.04, 0.53], [0.01, -1.71, -0.02], [0.52, -0.03, -2.18]]}]}, "measured": ["Measured on MgSiO3 (Pbca): electronic permittivity 2.76 (along a, 60 K, polarised infrared reflectance).", "Measured on MgSiO3 (Pbca): electronic permittivity 2.66 (along c, 60 K, polarised infrared reflectance).", "Measured on MgSiO3 (Pbca): electronic permittivity 2.69 (along b, 60 K, polarised infrared reflectance).", "Measured: refractive index 1.738 (orthorhombic perovskite, single crystal, at 589 nm, greatest principal value).", "Measured: refractive index 1.724 (orthorhombic perovskite, single crystal, at 589 nm, middle principal value).", "Measured on MgSiO3 (enstatite, Pbca): size of the birefringence 0.009 (single crystal, at 589 nm, natural gem mineral).", "Measured on MgSiO3 (enstatite, Pbca): size of the birefringence 0.01 (at 589 nm)."], "ground_state": {"method": "r²SCAN", "program": "dft", "energy_above_hull_meV_per_atom": 201, "magnetic_order": "none"}, "notes_on_the_results": {"notes": ["The remaining notes are on the crystal's structure and ground state.", "The crystal lies 201 meV per atom above another structure of this formula, a measured one (COD 1548551) in space group P2_1/c."]}, "run_times": {"this_property": ["HSE06 single point (20 atoms, 3×3×3 k-mesh): 8 s on 16 vCPUs (AMD EPYC).", "HSE06 DFPT permittivity and Born charges with their ground state (20 atoms, 3×3×3 k-mesh, further k-points of its own for the field's response): 34 s on 16 vCPUs (AMD EPYC).", "Together these used 11 vCPU-minutes."]}}